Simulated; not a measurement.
{"formula": "InSiS3", "space_group": "P-31m", "property": "band gap under pressure", "method": {"name": "r²SCAN+rVV10, from cells of slightly less and more volume with the shape and atoms relaxed, at 0 K", "program": "dft", "known_error": "In our tests of r²SCAN on nine mostly stiff crystals without moments, the gap's dE/d ln V was on average 1.0 eV from the measured one and its dE/dP 7 meV per GPa, though a soft crystal's error per GPa can be many times that."}, "notes": ["Its molecules, chains or layers are only weakly bound to one another, so the modulus, and any slope per GPa, is rough.", "The remaining notes are on the crystal's structure and ground state.", "The gap in r²SCAN+rVV10 is typically 20 to 30% too narrow, by our tests."], "caution": "Some of these results are doubtful; see the notes after them.", "structure": {"cell": {"a": 6.209, "c": 6.546}, "sites": [["In", "2c", "1/3", "2/3", 0], ["Si", "2e", 0, 0, 0.1721], ["S", "6k", 0.3324, 0, 0.2568]], "relaxed_in": "r²SCAN+rVV10", "starting_structure": "a calculated one from the Alexandria database"}, "values": {"gap_slope_with_pressure_meV_per_GPa": -54.3, "gap_slope_with_log_volume_eV": 1.46, "least_direct_gap_slope_with_log_volume_eV": -0.64, "hydrostatic_bulk_modulus_GPa": 26.8}, "ground_state": {"method": "r²SCAN+rVV10", "program": "dft", "energy_above_hull_meV_per_atom": 0, "band_gap_eV": 1.62, "magnetic_order": "none"}, "notes_on_the_results": {"notes": ["With 2% less and more volume (steps of 0.02 in ln V), and the shape and atoms relaxed, the pressure changes by +0.60 and −0.48 GPa, which is a bulk modulus of 26.8 GPa. Each 1% of volume changes a by 0.11% and c by 0.77%.", "The r²SCAN+rVV10 gap changes by −29 meV when squeezed and by +29 meV when stretched, so dE/d ln V is 1.46 eV and dE/dP is −54.3 meV per GPa.", "The least direct gap changes by +13 meV when squeezed and by −12 meV when stretched, so its dE/d ln V is −0.64 eV and its dE/dP is 23.7 meV per GPa.", "A slope of under 1 eV in the volume is within the method's error, so even its sign is unsure."]}, "run_times": {"this_property": ["r²SCAN+rVV10 relaxation in a fixed cell, 5 runs (10 atoms, 192 k-points): from 4 s (1 step) to 11 s (4 steps) on 16 vCPUs (AMD EPYC), summing to 39 s.", "r²SCAN+rVV10 single point with band energies, 3 runs (10 atoms, 4×4×4 k-mesh): from 6 s (bands at 21 k-points) to 10 s (bands at 40 k-points) on 4 vCPUs (AMD EPYC), summing to 24 s.", "Together these used 12 vCPU-minutes."]}}